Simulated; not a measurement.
{"formula": "Co3Si2O5(OH)4", "space_group": "P31m", "property": "magnetic ordering temperature, exchange couplings and magnons", "method": {"name": "r²SCAN+U+rVV10 (U = 2.3 eV on Co) fit to collinear orders' energies, with a classical Monte Carlo", "program": "The DFT code and UppASD 6.0.2", "known_error": "On oxides and fluorides with a U it was mostly too low, and came within a quarter of the measured ordering temperature for 7 of 9 in our first test but only 1 of 11 in a second, where it gave 0.1 to 2 times the measured one, and it was far too high for a ferromagnetic iodide."}, "notes": ["These values belong to the calculated collinear order, which may well not be the real one, and another order would have others.", "The couplings are from the energies of collinear orders, with the relaxed crystal held. 12 runs were made, in cells of up to 36 atoms. The k-meshes have 36 to 81 points.", "The model leaves out anisotropy, which can hold a collinear order against a small gain.", "The Curie–Weiss temperature is much rougher than an ordering temperature, and can have the wrong sign where couplings compete.", "A coupling's neighbours are the number of such pairs that an atom of its first site has, on average.", "With the same couplings, quantum spins S would have mean-field and Curie–Weiss temperatures (S + 1)/S times as large as these classical ones.", "With a U the couplings and magnons may still be too strong. Classical spins order too low, which can hide that in the temperature.", "The remaining notes are on the crystal's structure and ground state.", "In our tests on oxides, the gap in r²SCAN with a U missed measured ones by 0.5 eV on average, and was about as often too wide as too narrow.", "r²SCAN+U+rVV10 can choose the wrong magnetic order, or give one to a crystal that really has none."], "caution": "Some of these results are doubtful; see the notes after them.", "values": {"neel_temperature_K": null, "mean_field_temperature_K": null, "curie_weiss_temperature_K": 13, "model_keeps_the_order": false, "magnon_bandwidth_meV": null, "mean_spins_with_what_they_induce_μB": {"Co": 3.0}, "chief_couplings": [{"pair": "Co–Co", "distance_Å": 3.07, "neighbours": 2, "spins": "parallel", "J_meV": 2.28}, {"pair": "Co–Co", "distance_Å": 3.07, "neighbours": 4, "spins": "67% opposed", "J_meV": -0.04}, {"pair": "Co–Co", "distance_Å": 5.32, "neighbours": 4, "spins": "67% opposed", "J_meV": 0.06}, {"pair": "Co–Co", "distance_Å": 5.32, "neighbours": 2, "spins": "67% opposed", "J_meV": 0.03}, {"pair": "Co–Co", "distance_Å": 6.14, "neighbours": 2, "spins": "67% opposed", "J_meV": -0.7}, {"pair": "Co–Co", "distance_Å": 7.29, "neighbours": 2, "spins": "opposed", "J_meV": -0.02}]}, "structure": {"cell": {"a": 5.318, "c": 7.288}, "sites": [["Co", "3c", 0.3339, 0, 0], ["H", "1a", 0, 0, 0.2835], ["H", "3c", 0.656, 0, 0.7274], ["Si", "2b", "1/3", "2/3", 0.3844], ["O", "1a", 0, 0, 0.1515], ["O", "2b", "1/3", "2/3", 0.1657], ["O", "3c", 0.511, 0, 0.4666], ["O", "3c", 0.6632, 0, 0.8595]], "relaxed_in": "r²SCAN+U+rVV10 (U = 2.3 eV on Co)", "starting_structure": "a calculated one from the Open Quantum Materials Database"}, "ground_state": {"method": "r²SCAN+U+rVV10", "program": "dft", "energy_above_hull_meV_per_atom": 0, "magnetic_order": "antiferromagnetic"}, "notes_on_the_results": {"notes": ["They are fitted to E = −Σ J e·e over pairs of unit vectors, so a positive J favours parallel spins. There are 6 couplings, out to 7.3 Å, which take in those of longer bonds. The fit has no separate term for one bond within that reach, at 6.14 Å, so its coupling is either missing or taken in by others. The fit misses the energies by 0.01 meV per spin, where those energies span 4.0 meV per spin.", "All of one atom's couplings add up to: Co +5.00 meV. In such a sum each counts as positive where it favours this order. In the model, parallel spins lie 0.86 meV per spin above this order, with the structure held.", "Cooled in UppASD, the model ends in a spiral or canted state, 0.14 meV per spin below this order. That gain is 5.3% of the cooled state's energy. In that state the Co–Co pairs at 6.14 Å that are parallel in this order have a mean cosine of −0.75, and the Co–Co pairs at 6.14 Å that are opposed in this order have a mean cosine of −0.35.", "In a classical Monte Carlo (UppASD) the cooled state orders at 2.8 K, against 20 K in mean field. Since that state isn't the collinear order that was calculated, neither of its temperatures is given as a value. In one direction its order has next to no stiffness, since its layers or chains are hardly coupled or since couplings cancel, and a lone layer or chain of such spins never quite orders. So the Monte Carlo's figure is only an estimate: the temperature at which the order spreads across the finite sample that was simulated, or across one of its layers. Whether and where the real crystal orders would depend on its anisotropy and on quantum fluctuations, which are left out."]}, "run_times": {"this_property": ["r²SCAN+U+rVV10 single point, 11 runs (spin-polarised): from 12 s (36 atoms, 48 k-points) to 65 s (36 atoms, 36 k-points) on 16 vCPUs (Intel Xeon), summing to 6.0 min.", "r²SCAN+U+rVV10 single point (18 atoms, 81 k-points, spin-polarised): 33 s on 4 vCPUs (Intel Xeon).", "UppASD, classical Heisenberg Monte Carlo temperature scan with the model's ground state (6 spins and 48 couplings per cell, supercells of some thousands of spins): 27 s on 16 vCPUs (Intel Xeon).", "Together these used 1.8 vCPU-hours."]}}